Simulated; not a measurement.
{"formula": "RuSe2", "space_group": "Pa-3", "property": "relaxed structure and ground state", "method": {"name": "MS2", "program": "VASP 6.6.1", "in_general": "The crystal is relaxed with density functional theory in VASP, a plane-wave PAW code, using MS2, a meta-GGA functional, with spin. DFT starts from a learned potential's guess (PET-MAD or PET-OMat) where that lies near the starting structure, and from the starting structure too where the guess goes far. A few collinear magnetic orders are tried wherever a moment survives, and the relaxation keeps the starting symmetry unless such an order lowers it. All this is at 0 K, for perfectly ordered crystals, without zero-point energy, spin–orbit coupling, a Hubbard U or long-range dispersion forces. VASP gives the energies, forces and stresses, and our own optimiser moves the atoms and the cell, with the stress corrected for the finite cutoff. In our tests, runs on one structure settled in states up to 0.17 eV per atom apart, and volumes were up to 8% too small."}, "structure": {"cell": {"a": 5.946}, "sites": [["Ru", "4a", 0, 0, 0], ["Se", "8c", 0.3814, 0.3814, 0.3814]], "relaxed_in": "MS2", "starting_structure": "a measured one from the Crystallography Open Database", "before_relaxation": {"space_group": "Pa-3", "cell": {"a": 5.934}, "sites": [["Ru", "4a", 0, 0, 0], ["Se", "8c", 0.3807, 0.3807, 0.3807]]}}, "values": {"volume_Å3_per_atom": 17.52, "density_g_per_cm3": 8.18, "formation_energy_eV_per_atom": -0.528, "band_gap_eV": 0.74, "least_direct_gap_eV": 0.93, "magnetic_order": "none"}, "measured": ["Measured at an unlisted temperature: a = 5.934 Å (Lutz et al., Acta Crystallographica C, 1990; COD 9014395). The relaxed volume is 0.6% larger. In the measured cell, the relaxed fractional coordinates put every atom within 0.01 Å of its measured place."], "notes_on_the_results": {"notes": ["Relaxed RuSe₂: space group Pa-3, 12 atoms in the primitive cell, 17.52 Å³ per atom, 8.18 g/cm³", "Neighbours: Ru has 6 Se at 2.48 Å [RuSe₆ octahedron, angles 85 to 95°]. Se has 1 Se at 2.44 Å and 3 Ru at 2.48 Å.", "Formation energy: −0.528 eV per atom, from hcp Ru (space group P6_3/mmc) and trigonal Se (space group P3_121).", "Magnetism: no moments survive from a start with parallel spins.", "Band gap (MS2): 0.74 eV, indirect, from a point near k = (0.41, 0, 0) to Γ. The least direct gap is 0.93 eV, at Γ. Here k is in the reciprocal axes of the conventional cell."]}, "run_times": {"this_calculation": ["VASP, MS2 single point, 3 runs (12 atoms): from 75 s (3×3×3 k-mesh, spin-polarised, light settings) to 3.2 min (128 k-points) on 4 vCPUs, summing to 7.2 min.", "The learned potential PET-OMat, finite-difference Hessian to precondition DFT's relaxation (12 atoms): 8 s on 4 vCPUs (Intel Xeon).", "VASP, MS2 relaxation (12 atoms, 54 k-points, 3 steps): 2.8 min on 4 vCPUs (Intel Xeon).", "VASP, MS2 single point with band energies (12 atoms, 108 k-points, bands at 81 k-points): 13 min on 4 vCPUs (AMD EPYC).", "Together these used 93 vCPU-minutes."]}}